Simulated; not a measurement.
{"formula": "SnO2", "crystal": "SnO2", "space_group": "P4_2/mnm", "property": "how much a point defect lowers the lattice thermal conductivity", "of": {"defect": "Mg on Sn's site", "site": "2a (0, 0, 0)", "charge": -1, "unpaired_electrons": 1, "guest's_distance_from_that_site_in_r²SCAN_Å": 0.0, "masses_amu": {"Mg": 24.3, "Sn": 118.7}, "1e20_per_cm3_as_percent_of_the_atoms": 0.12}, "series": ["Defects on Sn's site in SnO2, at a charge of −1, as scatterers of heat", "Mg on Sn's site in SnO2, at each charge, as a scatterer of heat", "Mg on Sn's site in different crystals, at a charge of −1, as a scatterer of heat"], "method": {"programs": "VASP 6.6.1 for the forces, phono3py 4.13 for three-phonon scattering and the Boltzmann equation, FourPhonon 1.3 for four-phonon scattering, and our own scripts for the sum over the three lowest branches, isotope scattering (by Tamura's formula), relaxations, force constants and T-matrix", "steps": ["The defect's spin and starting structure were taken from a separate search of ours in VASP, among several structures.", "It was relaxed in r²SCAN in supercells of 72 and 192 sites, and from r²SCAN's structure in HSE06 and in PBEsol in 72, each at that method's own lattice constants, in a uniform background charge, with its spin held. Its distances and stretching constants are given for the large supercell in r²SCAN, and for the small one in the other two. ", "In each of those, force constants were calculated for the guest and its first neighbours, and for any far-moved or spin-bearing atoms and their neighbours, by moves of ±0.02 Å, with symmetry used for equivalent atoms. In r²SCAN's small supercell that was done for the nearest 9 atoms, out to about the second neighbours, and every method takes the outer ones' part from there. HSE06 and PBEsol take the change from the small supercell to the large one from r²SCAN. Further out, to about 9 Å, the change in the force constants comes from the defect's strain and the pure crystal's third-order constants.", "Each phonon's rate of scattering is the T-matrix's, which holds to all orders for one defect in an endless crystal (after Mingo and others, 2010). It's averaged over the defect's orientations, multiplied by the concentration, and added to the phonon's other rates. A rate that is given for a frequency is a weighted mean over the phonons within about 12% of it, each scaled to it as the fourth power (or within about 20% and as the square, for the pure crystal's). So near a sharp resonance it can be far from the rate at that very frequency. Mass and bonds interfere, so their separate parts don't add up to the whole. A resonance here is a frequency at which one scattering channel's phase shift rises through an odd multiple of π/2, where that channel scatters as strongly as it can. It may be sharp or very broad, and is counted only if the shift goes on by at least 0.1π before it falls back. The shifts are found with the crystal's spectrum smoothed over about 0.2% of its highest frequency, so a resonance that needs a sharper feature of that spectrum, such as a flat band's edge, isn't counted. In 200 tests on coarser grids of frequencies and wavevectors, 96% gave the same result within 3%. In the others the lowest resonance moved by up to 60%, or was found on only one grid.", "The pure crystal was relaxed in each method, at 0 K and with no thermal expansion. HSE06's was relaxed in r²SCAN with the hybrid's change in the forces and stress added, as found in a supercell of 72 atoms.", "Its harmonic force constants come from moving each atom by ±0.02 Å, in r²SCAN in a supercell of 192 atoms. HSE06's and PBEsol's are those, plus the method's own difference from r²SCAN in 72 atoms. Each supercell has one k-point, away from Γ, and a cutoff of 420 eV. The dipoles' long-range part has VASP's Born charges in PBEsol, and the electronic permittivity in r²SCAN from our DFT code. It's multiplied by 1.06 in HSE06 and 0.89 in PBEsol, as fitted to their distant force constants.", "Its third- and fourth-order constants were fitted to the forces in small, randomly shaken supercells, in r²SCAN and in PBEsol. HSE06 has no fit of its own. It takes r²SCAN's, with the third order multiplied by 1.00, the ratio of the two methods' cubic forces in one shaken supercell.", "The conductivity is the lattice's alone, with three-phonon, four-phonon and natural isotope scattering, and is a mean over directions unless one is named. Relaxation times were summed over a mesh of 7,225 wavevectors, except in the three lowest branches, which our own script summed over 6,000 distinct ones that crowd towards Γ. There the three- and four-phonon rates are interpolated, with the three-phonon ones near Γ calculated on meshes two and four times as fine. For longer waves than were calculated, both are taken to fall as the square of the frequency. What the full solution of the Boltzmann equation adds to the relaxation times' result was taken from a mesh of 1,053 wavevectors, and the tunnelling between branches was added."], "known_error": "This method missed our pass mark against measurements at 300 K. For 11 impurities that give few free carriers, r²SCAN's added thermal resistivity is typically off by a factor of 1.6, either way, where the mark was 1.5. The worst three are off by 2.5 to 3, and the conductivity itself typically by 22%. Of 21 pairs of their samples that differ clearly, 15 are in the right order. A twelfth impurity gave no result. No oxide is in that check. It's much worse for dopants that give free carriers. For five in Si, 3C-SiC and GaN, the measured added resistivity is typically four times r²SCAN's, and can be far more, probably because the carriers' own scattering is left out. So these values aren't those of a crystal with that many free carriers. The change in the force constants is cut off beyond the nearest atoms, in every method alike. Against r²SCAN's own forces for a frozen sound wave, on ten dopants, that put the bonds' part of the scattering off by about 10% in the middle of the acoustic band, and by a typical factor of 1.5 (2.7 at worst) at the lowest frequencies tested, either way. Against published calculations of 12 defects, r²SCAN's added resistivity is within 40% for nine. For three shallow dopants it's about two to four times smaller than theirs, which we haven't explained."}, "results": {"r²SCAN": {"mean_conductivity_at_300_K_without_free_carriers_W_per_m_K": {"pure": 47.4, "1e17 per cm³": 47.4, "1e18 per cm³": 47.1, "1e19 per cm³": 44.8, "1e20 per cm³": 32.7, "1e21 per cm³": 14.1}, "defects_per_cm3_that_lower_it_by": {"a tenth": 2e+19, "half": 2.8e+20}, "with_1e20_defects_per_cm3": {"fall_at_300_K_percent": 31, "added_thermal_resistivity_at_300_K_m_K_per_kW": 9.5, "conductivity_at_300_K_with_part_of_the_scattering_W_per_m_K": {"the change of mass alone": 40.8, "the change of the bonds alone": 31.1}, "other_conductivities_W_per_m_K": {"across c, at 300 K": {"pure": 41.5, "with_defects": 29.7}, "along c, at 300 K": {"pure": 59.2, "with_defects": 38.7}, "at 200 K": {"pure": 80.8, "with_defects": 47.2}, "at 400 K": {"pure": 33.2, "with_defects": 25.1}, "at 600 K": {"pure": 20.8, "with_defects": 17.2}, "with boundaries that limit free paths to 20 nm, at 300 K": {"pure": 12.1, "with_defects": 9.65}, "with boundaries that limit free paths to 100 nm, at 300 K": {"pure": 23.9, "with_defects": 16.5}, "with boundaries that limit free paths to 1000 nm, at 300 K": {"pure": 37.8, "with_defects": 24.8}}, "below_which_half_of_the_heat_is_carried_by_relaxation_times_at_300_K": {"frequency_THz": {"pure": 3.1}, "free_path_nm": {"pure": 80}}, "mean_scattering_rates_of_phonons_at_300_K_per_ns": {"1.5 THz": {"by_the_defects": 2.5, "by_their_mass_alone": 0.45, "by_their_bonds_alone": 2.3, "in_the_pure_crystal": 15}, "2 THz": {"by_the_defects": 7.3, "by_their_mass_alone": 1.4, "by_their_bonds_alone": 7.9, "in_the_pure_crystal": 26}, "3 THz": {"by_the_defects": 81, "by_their_mass_alone": 7.8, "by_their_bonds_alone": 100, "in_the_pure_crystal": 52}, "4 THz": {"by_the_defects": 83, "by_their_mass_alone": 28, "by_their_bonds_alone": 100, "in_the_pure_crystal": 90}, "6 THz": {"by_the_defects": 110, "by_their_mass_alone": 60, "by_their_bonds_alone": 110, "in_the_pure_crystal": 170}, "8 THz": {"by_the_defects": 110, "by_their_mass_alone": 39, "by_their_bonds_alone": 110, "in_the_pure_crystal": 230}}}, "lowest_resonance": {"frequency_THz": 2.9}, "the_guest's_neighbours": [{"to": "2 O", "distance_Å": 2.06, "stretching_constant_eV_per_Å2": 4.2}, {"to": "4 O", "distance_Å": 2.08, "stretching_constant_eV_per_Å2": 3.0}], "Sn's_neighbours_in_the_pure_crystal": [{"to": "6 O", "distance_Å": 2.07, "stretching_constant_eV_per_Å2": 7.8}], "principal_stiffnesses_against_moving_that_atom_alone_eV_per_Å2": {"Mg": [6.7, 8.4, 11.3], "Sn in the pure crystal": [20.3, 25.1, 33.6]}}, "HSE06": {"mean_conductivity_at_300_K_without_free_carriers_W_per_m_K": {"pure": 47.9, "1e17 per cm³": 47.9, "1e18 per cm³": 47.7, "1e19 per cm³": 45.6, "1e20 per cm³": 33.4, "1e21 per cm³": 13.9}, "defects_per_cm3_that_lower_it_by": {"a tenth": 2.2e+19, "half": 2.8e+20}, "with_1e20_defects_per_cm3": {"fall_at_300_K_percent": 30, "added_thermal_resistivity_at_300_K_m_K_per_kW": 9.1, "conductivity_at_300_K_with_part_of_the_scattering_W_per_m_K": {"the change of mass alone": 41.5, "the change of the bonds alone": 31.1}, "other_conductivities_W_per_m_K": {"across c, at 300 K": {"pure": 41.7, "with_defects": 29.6}, "along c, at 300 K": {"pure": 60.4, "with_defects": 41.1}, "at 200 K": {"pure": 82.1, "with_defects": 48.2}, "at 400 K": {"pure": 33.6, "with_defects": 25.7}, "at 600 K": {"pure": 21.0, "with_defects": 17.6}, "with boundaries that limit free paths to 20 nm, at 300 K": {"pure": 12.4, "with_defects": 9.97}, "with boundaries that limit free paths to 100 nm, at 300 K": {"pure": 24.1, "with_defects": 17.1}, "with boundaries that limit free paths to 1000 nm, at 300 K": {"pure": 38.1, "with_defects": 25.5}}, "below_which_half_of_the_heat_is_carried_by_relaxation_times_at_300_K": {"frequency_THz": {"pure": 3.1}, "free_path_nm": {"pure": 83}}, "mean_scattering_rates_of_phonons_at_300_K_per_ns": {"1.5 THz": {"by_the_defects": 2.7, "by_their_mass_alone": 0.44, "by_their_bonds_alone": 2.8, "in_the_pure_crystal": 14}, "2 THz": {"by_the_defects": 8.4, "by_their_mass_alone": 1.4, "by_their_bonds_alone": 12, "in_the_pure_crystal": 25}, "3 THz": {"by_the_defects": 44, "by_their_mass_alone": 7.7, "by_their_bonds_alone": 110, "in_the_pure_crystal": 51}, "4 THz": {"by_the_defects": 71, "by_their_mass_alone": 27, "by_their_bonds_alone": 92, "in_the_pure_crystal": 90}, "6 THz": {"by_the_defects": 100, "by_their_mass_alone": 60, "by_their_bonds_alone": 110, "in_the_pure_crystal": 170}, "8 THz": {"by_the_defects": 110, "by_their_mass_alone": 33, "by_their_bonds_alone": 110, "in_the_pure_crystal": 220}}}, "lowest_resonance": {"frequency_THz": 3.2}, "the_guest's_neighbours": [{"to": "1 O", "distance_Å": 1.98, "stretching_constant_eV_per_Å2": 5.4}, {"to": "4 O", "distance_Å": 2.08, "stretching_constant_eV_per_Å2": 2.3}, {"to": "1 O", "distance_Å": 2.15, "stretching_constant_eV_per_Å2": 1.7}], "Sn's_neighbours_in_the_pure_crystal": [{"to": "6 O", "distance_Å": 2.06, "stretching_constant_eV_per_Å2": 7.6}], "principal_stiffnesses_against_moving_that_atom_alone_eV_per_Å2": {"Mg": [7.6, 11.8, 12.5], "Sn in the pure crystal": [20.4, 24.5, 33.9]}}, "PBEsol": {"mean_conductivity_at_300_K_without_free_carriers_W_per_m_K": {"pure": 38.6, "1e17 per cm³": 38.6, "1e18 per cm³": 38.4, "1e19 per cm³": 36.7, "1e20 per cm³": 27.1, "1e21 per cm³": 12.0}, "defects_per_cm3_that_lower_it_by": {"a tenth": 2.2e+19, "half": 3.1e+20}, "with_1e20_defects_per_cm3": {"fall_at_300_K_percent": 30, "added_thermal_resistivity_at_300_K_m_K_per_kW": 11, "conductivity_at_300_K_with_part_of_the_scattering_W_per_m_K": {"the change of mass alone": 33.6, "the change of the bonds alone": 26.3}, "other_conductivities_W_per_m_K": {"across c, at 300 K": {"pure": 33.7, "with_defects": 24.5}, "along c, at 300 K": {"pure": 48.3, "with_defects": 32.3}, "at 200 K": {"pure": 65.4, "with_defects": 39.1}, "at 400 K": {"pure": 27.1, "with_defects": 20.8}, "at 600 K": {"pure": 16.9, "with_defects": 14.2}, "with boundaries that limit free paths to 20 nm, at 300 K": {"pure": 10.9, "with_defects": 8.72}, "with boundaries that limit free paths to 100 nm, at 300 K": {"pure": 20.7, "with_defects": 14.5}, "with boundaries that limit free paths to 1000 nm, at 300 K": {"pure": 31.4, "with_defects": 21.1}}, "below_which_half_of_the_heat_is_carried_by_relaxation_times_at_300_K": {"frequency_THz": {"pure": 3.0}, "free_path_nm": {"pure": 68}}, "mean_scattering_rates_of_phonons_at_300_K_per_ns": {"1.5 THz": {"by_the_defects": 2.9, "by_their_mass_alone": 0.53, "by_their_bonds_alone": 2.6, "in_the_pure_crystal": 19}, "2 THz": {"by_the_defects": 8.8, "by_their_mass_alone": 1.7, "by_their_bonds_alone": 10, "in_the_pure_crystal": 33}, "3 THz": {"by_the_defects": 74, "by_their_mass_alone": 11, "by_their_bonds_alone": 91, "in_the_pure_crystal": 65}, "4 THz": {"by_the_defects": 87, "by_their_mass_alone": 36, "by_their_bonds_alone": 100, "in_the_pure_crystal": 110}, "6 THz": {"by_the_defects": 110, "by_their_mass_alone": 49, "by_their_bonds_alone": 120, "in_the_pure_crystal": 170}, "8 THz": {"by_the_defects": 110, "by_their_mass_alone": 63, "by_their_bonds_alone": 98, "in_the_pure_crystal": 310}}}, "lowest_resonance": {"frequency_THz": 2.7}, "the_guest's_neighbours": [{"to": "2 O", "distance_Å": 2.07, "stretching_constant_eV_per_Å2": 3.6}, {"to": "4 O", "distance_Å": 2.08, "stretching_constant_eV_per_Å2": 2.8}], "Sn's_neighbours_in_the_pure_crystal": [{"to": "6 O", "distance_Å": 2.07, "stretching_constant_eV_per_Å2": 7.3}], "principal_stiffnesses_against_moving_that_atom_alone_eV_per_Å2": {"Mg": [6.7, 8.4, 11.3], "Sn in the pure crystal": [18.6, 22.7, 31.2]}}}, "agreement": "At 300 K, 1e20 of these defects per cm³ lower the mean conductivity by 31% in r²SCAN, 30% in HSE06 and 30% in PBEsol. So the methods roughly agree on the added resistivity, whose largest value is 1.21 times the smallest. Beside that of the Sn that it replaces, the guest's mean stiffness is 67% lower in r²SCAN, 60% lower in HSE06 and 64% lower in PBEsol. In every method the change of the bonds alone scatters more than that of mass. The lowest resonance is at 2.9 THz in r²SCAN, 3.2 THz in HSE06 and 2.7 THz in PBEsol.", "structure": {"host": {"cell_in_Å": {"r²SCAN": {"a": 4.765, "c": 3.207}, "HSE06": {"a": 4.756, "c": 3.194}, "PBEsol": {"a": 4.772, "c": 3.216}}, "sites_in_r²SCAN": [["Sn", "2a", 0.0, 0.0, 0.0], ["O", "4f", 0.3058, 0.3058, 0.0]], "starting_structure": "a measured one from the Crystallography Open Database"}, "the_guest's_place_in_r²SCAN_as_fractions_of_the_cell": [0.0, 0.0, 0.0], "nearby_atoms_in_r²SCAN_in_Å_from_the_guest_with_x_along_a_and_y_in_the_plane_of_a_and_b": [["Mg", 0.0, 0.0, 0.0], ["O", 1.46, 1.46, 0.0], ["O", -1.46, -1.46, 0.0], ["O", 0.93, -0.93, 1.61], ["O", -0.93, 0.93, 1.61], ["O", 0.93, -0.93, -1.61], ["O", -0.93, 0.93, -1.61], ["Sn", 0.0, 0.0, 3.15], ["Sn", 0.0, 0.0, -3.15]]}, "notes": {"on all the methods": ["These values are for this defect alone, spread at random, with no clusters or precipitates. The higher concentrations may be far more than the crystal can dissolve.", "A charged defect comes with free carriers or with other defects that balance its charge, and their own scattering is left out, as is any heat that carriers conduct. For a shallow dopant, the free carriers can scatter more than the dopant does.", "The charge's pull on the ions is included only within the supercell. In 16 tests in r²SCAN, carrying it on to 11 Å by Coulomb's law typically raised the added resistivity by about 10% (from −4 to +21%), so it's probably a little low here, unless other charges screen that pull. The rates at the lowest frequencies typically rose by half, and at most nearly threefold, while some others fell. In 56 more tests it moved the lowest resonance by over 10% in about a tenth, and at most by a factor of two.", "Scattering by the defect's spin, or by its hopping between equivalent distortions, is left out.", "Spin–orbit coupling is left out.", "In r²SCAN, the added resistivity at 1e20 per cm³ changes by 2% without the finest mesh of wavevectors, by relaxation times, and by 19% if the second neighbours' own force constants come from the strain alone. So the change in the bonds reaches far, and some of it probably lies beyond the atoms that were moved.", "The pure crystal's own force constants and scattering rates were calculated once beforehand, in 563 core-hours, which the runs below leave out.", "VASP prints its BRMIX warning once in a charged cell's first, rough run, since that starts from neutral atoms' density. That one is harmless."], "on r²SCAN": ["Its highest filled level lies only 0.28 eV below the lowest empty one of that spin. The force constants are sensitive to that gap, and phonons may also scatter by exciting the electrons, which is left out."], "on PBEsol": ["Its highest filled level lies only 0.25 eV below the lowest empty one of that spin. The force constants are sensitive to that gap, and phonons may also scatter by exciting the electrons, which is left out."]}, "run_times": ["r²SCAN relaxation in VASP (72 atoms): 711 s on 16 vCPUs (AMD EPYC).", "r²SCAN force constants in VASP, 4 runs (72 atoms): 843 to 1,229 s each on 16 vCPUs (AMD EPYC, Intel Xeon).", "the change in the force constants, and the supercell's stability, 4 runs: 1 to 2 s each on 4 vCPUs (AMD EPYC, Intel Xeon).", "r²SCAN relaxation in VASP, 2 runs (192 atoms): 2,415 to 4,418 s each on 32 vCPUs (AMD EPYC).", "r²SCAN force constants in VASP, 3 runs (192 atoms): 7,588 to 8,533 s each on 32 vCPUs (AMD EPYC, Intel Xeon).", "the T-matrix, and the Boltzmann equation in phono3py, 3 runs: 237 to 293 s each on 16 vCPUs (AMD EPYC, Intel Xeon).", "the scattering's phase shifts, for any resonances, 3 runs: 75 to 83 s each on 16 vCPUs (Intel Xeon).", "HSE06 relaxation in VASP, 5 runs (72 atoms): 444 to 2,495 s each on 32 vCPUs (AMD EPYC, Intel Xeon).", "HSE06 single point, with the orbitals' phases, in VASP (72 atoms): 595 s on 32 vCPUs (AMD EPYC).", "HSE06 force constants in VASP, 6 runs (72 atoms): 2,474 to 3,577 s each on 32 vCPUs (AMD EPYC, Intel Xeon).", "PBEsol relaxation in VASP (72 atoms): 586 s on 16 vCPUs (AMD EPYC).", "PBEsol force constants in VASP (72 atoms): 1,580 s on 16 vCPUs (AMD EPYC)."]}